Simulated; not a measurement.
{"material": "amorphous Al₇₀Mg₂₄Hf₆ oxide", "nominal_atomic_percent": {"Al": 29.05, "Hf": 2.49, "Mg": 9.96, "O": 58.51}, "how_its_cells_were_made": "The learned potential PET-MAD-S 1.6 cooled 6 melts of about 100 atoms (starting temperature 3100 to 3600 K) at 68 to 78 K/ps, with its pressure corrected to DFT's, to 45% of their starting temperature, and then to 300 K in a few ps. VASP, in r²SCAN+rVV10 without spin, then relaxed each glass's atoms and volume at 0 K. Springs kept the hot anions from pairing. So fast a quench leaves more disorder than a real glass has, and the composition may really crystallise or unmix.", "cell": "Number 4 of 6. One cell's values scatter about the glass's.", "atoms_in_the_cell": {"Al": 28, "Hf": 3, "Mg": 10, "O": 58}, "structure": {"method": "A learned potential's quench, last relaxed in r²SCAN+rVV10 by our DFT code.", "cubic_cell_side_angstrom": 10.221, "positions_angstrom": {"Al": [[2.22, 6.43, 8.06], [5.7, 2.72, 1.02], [5.06, 5.2, 4.65], [5.62, 5.45, 1.86], [5.65, 9.24, 7.86], [3.31, 3.15, 3.0], [7.93, 4.63, 0.56], [7.0, 1.68, 6.35], [0.29, 8.76, 1.59], [8.58, 6.31, 2.98], [3.01, 6.4, 0.8], [9.06, 3.28, 8.05], [2.97, 3.77, 0.15], [7.46, 0.38, 1.7], [1.66, 0.69, 3.77], [2.44, 0.73, 0.85], [5.19, 6.3, 9.5], [6.64, 6.2, 7.06], [6.47, 8.19, 3.21], [9.17, 9.24, 3.92], [1.87, 3.14, 8.04], [8.16, 4.36, 5.27], [0.33, 0.97, 6.45], [7.72, 0.7, 8.99], [9.21, 1.92, 3.82], [3.97, 2.59, 5.88], [2.9, 0.32, 7.89], [5.22, 3.56, 8.29]], "Hf": [[2.27, 5.6, 5.21], [8.15, 8.6, 6.54], [3.08, 8.11, 3.1]], "Mg": [[7.58, 7.85, 10.01], [4.93, 9.55, 0.32], [0.39, 4.4, 2.62], [9.75, 6.15, 7.42], [1.28, 8.47, 5.76], [4.64, 0.48, 3.2], [10.11, 1.98, 0.63], [0.21, 9.03, 9.04], [4.29, 8.31, 5.72], [0.27, 6.37, 0.34]], "O": [[6.77, 3.95, 1.7], [8.37, 1.02, 0.36], [3.92, 2.77, 1.28], [9.37, 7.85, 2.81], [6.11, 0.16, 9.16], [8.66, 9.57, 8.31], [6.71, 10.21, 6.53], [2.75, 1.91, 6.97], [7.65, 8.45, 4.51], [1.61, 7.11, 4.11], [3.89, 4.35, 5.72], [6.78, 6.03, 0.26], [9.05, 3.87, 9.66], [3.33, 0.37, 9.58], [2.6, 9.63, 4.61], [5.6, 5.28, 8.08], [6.02, 7.8, 6.65], [4.12, 9.61, 7.14], [0.57, 1.69, 4.8], [3.38, 6.74, 9.31], [0.83, 10.21, 0.51], [6.76, 6.43, 2.97], [4.32, 7.0, 1.87], [8.0, 6.93, 7.91], [2.62, 7.23, 6.59], [8.75, 4.53, 6.9], [6.11, 2.92, 9.58], [5.93, 1.2, 1.87], [9.47, 8.1, 0.3], [3.96, 1.99, 4.25], [1.55, 4.88, 7.24], [5.01, 8.9, 3.86], [1.26, 9.96, 7.41], [4.43, 5.07, 0.47], [4.04, 6.63, 4.56], [3.5, 9.78, 1.83], [6.62, 5.24, 5.51], [0.54, 9.73, 3.11], [8.35, 0.48, 3.21], [1.76, 7.61, 1.42], [9.68, 2.74, 2.39], [1.84, 5.03, 0.84], [9.83, 7.54, 6.09], [0.27, 2.39, 7.53], [9.19, 5.1, 4.11], [1.62, 2.63, 9.85], [4.74, 4.43, 3.13], [6.79, 8.95, 1.6], [5.63, 8.01, 9.28], [9.46, 10.02, 5.61], [5.51, 2.58, 6.76], [7.96, 1.97, 7.78], [7.96, 2.57, 5.04], [2.05, 4.24, 3.69], [3.49, 3.72, 8.65], [9.2, 5.48, 1.53], [0.72, 6.97, 8.74], [2.11, 1.7, 2.42]]}}, "density": {"method": "The volume that VASP's r²SCAN+rVV10 gave after the learned potential's quench.", "known_error": "It was 4% from the measured density (root mean square) in 45 oxide glasses and dense films.", "g_per_cm3": 3.83}, "thermal_conductivity": {"method": "Calculated by the harmonic theory of Allen and Feldman, in r²SCAN+rVV10 without spin, by our plane-wave PAW DFT code. That relaxed the cell's atoms again at its volume, to 0.003 eV/Å, and found its force constants by perturbation theory, at 500 eV and Γ. They were interpolated to 4×4×4 wavevectors, with the long-ranged forces of the Born charges. A mode's diffusivity sums its couplings to the others by the heat flux, and we gave that sum's delta function a Gaussian's standard deviation of 1.4 meV, which is four spacings of the lower half of the modes. The modes have Bose–Einstein statistics, and the structure is frozen at every temperature. Anharmonicity, the long free paths of sound waves, any electrons' heat and a film's interfaces are left out.", "known_error": "It usually reads low, and it failed its check on films. For about 55 bulk oxide glasses at room temperature, it gave a median 0.8 of the measured value, and 0.65 to 1.1 for eight in ten. About a quarter of those were measured as diffusivities, which we multiplied by our own heat capacities. For 19 oxide and nitride films the median was 0.8 too, but that range was 0.5 to 1.6, and it predicted the changes between one laboratory's films no better than assuming none. In–Zn and In–Ga–Zn oxides read 0.45 to 0.75, and no oxide of Hf or Zr could be checked. Other temperatures are nearly unchecked, and the cold values can be much lower still, as Si₃N₄'s was at 100 K.", "at_300_k_w_per_m_k": 1.39, "along_x_y_and_z_at_300_k_w_per_m_k": [1.39, 1.35, 1.43], "by_temperature_w_per_m_k": {"100 K": 0.529, "150 K": 0.845, "200 K": 1.09, "250 K": 1.26, "300 K": 1.39, "400 K": 1.55, "500 K": 1.64, "600 K": 1.7}}, "dielectric_response": {"method": "Perturbation theory in r²SCAN+rVV10 by our DFT code, on a shifted 2×2×2 mesh, with the ions' part from the harmonic modes at Γ. One soft mode can dominate that part in a cell.", "known_error": "These weren't themselves checked against measurements. In 356 oxide cells both constants were a median 2% above those of a method in VASP, whose static constant erred by about 25% against measured oxides. That one was 1.6 to 1.8 times too high for five of nine films with much La or Zr, and only 0.4 to 0.6 of the four highest measured constants, those of Nb₂O₅, SrTa₂O₆, LaLuO₃ and a bismuth borate.", "electronic_dielectric_constant": 3.0, "static_dielectric_constant": 11.1, "mean_born_charges_e": {"Al": 2.74, "Hf": 4.42, "Mg": 2.06, "O": -1.91}}, "run_times": ["r²SCAN+rVV10 relaxation, perturbation theory with a field and Allen–Feldman sums in our DFT code (99 atoms): 372 s on 16 vCPUs (AMD EPYC)."]}